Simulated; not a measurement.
{"formula": "Zr6CoP2", "space_group": "P-62m", "property": "plasma frequency and Fermi velocity", "method": {"name": "r²SCAN", "program": "The DFT code and BoltzTraP2 26.3.1", "known_error": "In our tests on 28 metals, its plasma frequencies missed the measured ones by 13% in the median and were mostly too high, most of all in the magnets Fe and FeSn, at 1.7 and 2.6 times the measured."}, "notes": ["BoltzTraP2 interpolated the bands from 294 irreducible k-points. The sums over the Fermi surface are at 300 K, without spin–orbit coupling. The plasma frequency is Drude's, unscreened. All electrons are taken to have one mean free path λ, which isn't calculated. Correlations that make electrons heavier are left out.", "The remaining notes are on the crystal's structure and ground state.", "r²SCAN puts the magnetic metals Cr, Fe and Co too low in energy beside many of their compounds, so one that has been made can seem unstable, most of all where that element is among its competing phases."], "structure": {"cell": {"a": 7.36, "c": 3.557}, "sites": [["Zr", "3f", 0.4179, 0, 0], ["Zr", "3g", 0.7504, 0, 0.5], ["Co", "1a", 0, 0, 0], ["P", "2d", "1/3", "2/3", 0.5]], "relaxed_in": "r²SCAN", "starting_structure": "a calculated one from the Alexandria database"}, "values": {"plasma_frequency_eV": 3.15, "rms_fermi_velocity_1e5_m_per_s": 2.76, "resistivity_times_mean_free_path_1e-16_ohm_m2": 14.6, "lowest_plasma_frequency_eV": 2.25, "highest_plasma_frequency_eV": 4.42, "resistivity_times_mean_free_path_along_best_axis_1e-16_ohm_m2": 7.94, "resistivity_times_mean_free_path_along_worst_axis_1e-16_ohm_m2": 25.4}, "ground_state": {"method": "r²SCAN", "program": "dft", "energy_above_hull_meV_per_atom": 49, "magnetic_order": "none"}, "notes_on_the_results": {"notes": ["The plasma frequency is 2.25 eV in the ab plane and 4.42 along c, with a root mean square of 3.15. On their own k-mesh, these sums have 0.92 states per eV and atom at the Fermi level.", "The resistivity times λ is 25.4 × 10⁻¹⁶ Ω m² in the ab plane and 7.94 along c, with a harmonic mean of 14.6."]}, "run_times": {"this_property": ["r²SCAN single point with band energies, 2 runs (9 atoms, 297 k-points): 20 s (bands at 56 k-points) and 26 s (bands at 120 k-points) on 4 vCPUs (AMD EPYC).", "r²SCAN single point with band energies, 3 runs (9 atoms, 297 k-points): from 13 s (bands at 294 k-points) to 20 s (bands at 320 k-points) on 16 vCPUs, summing to 50 s.", "BoltzTraP2, band interpolation and Boltzmann transport, 3 runs (9 atoms, 7 bands): from 3 s (120 irreducible k-points) to 4 s (294 irreducible k-points) on 4 vCPUs (AMD EPYC), summing to 11 s.", "Together these used 17 vCPU-minutes."]}}